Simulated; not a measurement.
{"material": "amorphous Al₁O₁.₀₉N₀.₂₇ on monolayer MoSe₂", "family": "amorphous insulators on monolayer channels", "design": {"channel": "MoSe2", "host": "Al", "guest": null, "share": 0.3, "nitrogen": 0.2}, "what": "one periodic stack of amorphous Al₁O₁.₀₉N₀.₂₇ and monolayer MoSe₂, with two interfaces", "formula": "Al64Mo12H8N18O73Se24", "method": "A stack is periodic, with one perfect trigonal prismatic sheet of 12 formula units between the two faces of a film of the insulator. The film was melted and quenched alone by the learned potential PET-MAD, with every mass set to 25 u, and four hydrogens on each face, which extra anions balance (two H₂O in an oxide). Restraints kept it within 21 Å, the anions apart, and each hydrogen on an anion near its face. That potential, with D3's dispersion, laid the sheet on the film and set the stack's height. Then r²SCAN+rVV10 relaxed its atoms for up to about eight steps at Γ, and r²SCAN at one other k-point lined up the sheet and the film's middle by the potentials at their atoms. The insulator's edges are medians over 6 cells of the glass alone, which PET-MAD quenched and r²SCAN relaxed. They are from PBE0 with 1/ε∞ of exact exchange, in one snapshot of PET-MAD's zero-point and 300 K vibrations. The sheet is cut from the 2H crystal, as r²SCAN+rVV10 relaxes that. Its edges are the free sheet's in HSE06, each moved as spin–orbit coupling moves r²SCAN's. The code is our DFT code, but for the crystal, the spin–orbit shifts and the glass's ε∞, which are VASP's.", "check_against_measurements": {"summary": "This method failed its check, against 20 barriers for holes by photoemission on MoS₂ and WS₂ of one or more layers. A change of insulator was 1.31 eV off (root mean square), where 0.5 was allowed and predicting no change gives 1.28. The values were 1.0 eV off, and the worst, one each of TiO₂ and ZnO, 2.5 eV. Three changes of channel on silica were 0.95 eV off, against 0.57. Six conduction edges by internal photoemission were from 0.4 eV too low to 1.4 eV too high. These figures are from before hydrogen was tethered to the anions in the melt. The channel's gap, which the barrier for electrons subtracts, is unchecked, as are the density, the permittivity and the bonds.", "properties": {}}, "caveats": ["The barriers rest on the dipoles of the film's faces, which the potential and the assumed amount of hydrogen set, and the standard errors leave that out. The potential feels no long-range field, and nothing keeps a film unpolarised. So a stack's barriers are for the film's middle, between faces whose own can differ by 2 eV. An insulator that is grown on a sheet may meet it quite differently, and its screening of the sheet's gap isn't included.", "A stack has a gap if r²SCAN gives it over 0.3 eV at its one k-point. The others are averaged in, and the mean is unsound if they are the majority.", "By our own rule, a cell is partly crystallised if its cations' strongest Bragg peak is over half a perfect crystal's. Glassy ones have 0.15 to 0.4 of it, and some lie between.", "The hybrid's gaps of these glasses can miss those of real films by about 2 eV either way. Silica's is 9.9 eV against a measured 8.9 (Afanas'ev and Stesmans, 2000).", "The quick quench leaves defects in some films, such as molecules of water, or silicon with under four anions."], "this_stack": {"electron_barrier_ev": 1.694, "hole_barrier_ev": 2.437, "r2scan_gap_at_one_k_point_ev": 1.644}, "mean_of_all_stacks": {"electron_barrier_ev": 1.504, "hole_barrier_ev": 2.623, "percent_with_a_gap": 100.0}, "partly_crystallised": false, "strongest_bragg_peak_of_the_cations": 0.176, "closest_pair_across_without_hydrogen": {"atoms": "Se–Al", "angstrom": 2.62}, "hydrogens_on_no_anion": 0, "oxygens_with_two_or_more_hydrogens": 0, "quench_ps": 14.4, "structure_from_learned_potential": {"lattice_angstrom": [[11.46, 0.0, 0.0], [-5.73, 9.924, 0.0], [0.0, 0.0, 26.625]], "sites_fractional": [["Mo", 0.1659, 0.7021, 0.0544], ["Se", 0.8304, 0.3672, 0.9933], ["Se", 0.8315, 0.3686, 0.1173], ["Mo", 0.3319, 0.0372, 0.0533], ["Se", 0.9985, 0.7031, 0.9934], ["Se", 0.9997, 0.7031, 0.1158], ["Mo", 0.1657, 0.2048, 0.0533], ["Se", 0.8313, 0.8688, 0.9924], ["Se", 0.8318, 0.8688, 0.117], ["Mo", 0.3323, 0.5359, 0.0545], ["Se", 0.9969, 0.2028, 0.9919], ["Se", 0.9996, 0.2027, 0.1164], ["Mo", 0.4998, 0.8693, 0.0545], ["Se", 0.1649, 0.5351, 0.9924], ["Se", 0.1659, 0.5362, 0.1168], ["Mo", 0.4984, 0.3688, 0.0545], ["Se", 0.1641, 0.0359, 0.9912], ["Se", 0.1659, 0.04, 0.1146], ["Mo", 0.6651, 0.702, 0.0548], ["Se", 0.3337, 0.371, 0.9918], ["Se", 0.3315, 0.3688, 0.1164], ["Mo", 0.8318, 0.0355, 0.0547], ["Se", 0.4988, 0.7022, 0.9923], ["Se", 0.4985, 0.7025, 0.1169], ["Mo", 0.6644, 0.2013, 0.0553], ["Se", 0.3323, 0.8683, 0.9919], ["Se", 0.3329, 0.8721, 0.1155], ["Mo", 0.8306, 0.5346, 0.055], ["Se", 0.5004, 0.2032, 0.992], ["Se", 0.496, 0.2005, 0.1167], ["Mo", 0.9983, 0.8705, 0.0545], ["Se", 0.6657, 0.5356, 0.9926], ["Se", 0.6636, 0.5349, 0.1168], ["Mo", 0.9985, 0.3692, 0.0548], ["Se", 0.6657, 0.0362, 0.9926], ["Se", 0.6653, 0.0346, 0.1171], ["Al", 0.6954, 0.617, 0.4967], ["O", 0.0201, 0.6189, 0.7928], ["O", 0.1809, 0.0195, 0.7833], ["Al", 0.3796, 0.6499, 0.4597], ["O", 0.156, 0.9031, 0.2057], ["Al", 0.4681, 0.9253, 0.741], ["Al", 0.0844, 0.4771, 0.6953], ["O", 0.9948, 0.6303, 0.4583], ["O", 0.528, 0.5958, 0.3532], ["N", 0.9761, 0.0098, 0.5423], ["Al", 0.6606, 0.3902, 0.7845], ["Al", 0.9503, 0.4825, 0.8402], ["Al", 0.334, 0.7575, 0.6488], ["Al", 0.4103, 0.4176, 0.3635], ["O", 0.4847, 0.5644, 0.7333], ["O", 0.2189, 0.6201, 0.8469], ["O", 0.3696, 0.622, 0.6413], ["Al", 0.9911, 0.4964, 0.4247], ["O", 0.7027, 0.4728, 0.5979], ["O", 0.444, 0.3139, 0.5021], ["Al", 0.8471, 0.8467, 0.4241], ["O", 0.9553, 0.6652, 0.6051], ["Al", 0.9857, 0.6421, 0.333], ["O", 0.7452, 0.5651, 0.7625], ["O", 0.8557, 0.6374, 0.2224], ["O", 0.9199, 0.4541, 0.7121], ["Al", 0.3626, 0.8527, 0.4834], ["O", 0.658, 0.3088, 0.7261], ["O", 0.3482, 0.2684, 0.7007], ["O", 0.5072, 0.8299, 0.4681], ["O", 0.7726, 0.1494, 0.7513], ["O", 0.586, 0.1594, 0.3384], ["Al", 0.791, 0.2804, 0.7083], ["Al", 0.2485, 0.9558, 0.7427], ["O", 0.6503, 0.3286, 0.25], ["O", 0.2689, 0.6787, 0.502], ["Al", 0.9696, 0.8522, 0.5595], ["O", 0.1654, 0.6565, 0.6772], ["Al", 0.3195, 0.9637, 0.2217], ["Al", 0.2866, 0.7548, 0.2823], ["O", 0.0237, 0.2997, 0.7226], ["O", 0.5575, 0.2039, 0.4417], ["Al", 0.5746, 0.3549, 0.4581], ["N", 0.3492, 0.8714, 0.3352], ["O", 0.074, 0.4184, 0.4643], ["N", 0.3926, 0.4049, 0.6006], ["O", 0.3684, 0.8479, 0.2296], ["Al", 0.0301, 0.2053, 0.6695], ["O", 0.2459, 0.8555, 0.4408], ["O", 0.0109, 0.909, 0.4485], ["O", 0.0455, 0.1726, 0.4235], ["Al", 0.5222, 0.6992, 0.6791], ["O", 0.3213, 0.6664, 0.4022], ["O", 0.9186, 0.2176, 0.5475], ["N", 0.0849, 0.3884, 0.6361], ["Al", 0.809, 0.23, 0.813], ["Al", 0.2611, 0.4563, 0.6129], ["O", 0.941, 0.7006, 0.6962], ["Al", 0.0771, 0.2003, 0.3571], ["N", 0.5108, 0.869, 0.6787], ["O", 0.3534, 0.4847, 0.4656], ["Al", 0.0741, 0.005, 0.6627], ["Al", 0.5287, 0.9723, 0.3427], ["Al", 0.6708, 0.5795, 0.3765], ["Al", 0.2343, 0.5433, 0.3556], ["O", 0.7196, 0.6814, 0.434], ["N", 0.6603, 0.6548, 0.6574], ["N", 0.4242, 0.3204, 0.309], ["O", 0.6147, 0.885, 0.3134], ["Al", 0.4824, 0.2291, 0.7142], ["O", 0.9385, 0.0557, 0.8024], ["O", 0.1396, 0.0898, 0.3303], ["O", 0.9483, 0.8712, 0.6258], ["Al", 0.5286, 0.7035, 0.3027], ["O", 0.2874, 0.8253, 0.7594], ["Al", 0.5269, 0.2326, 0.2938], ["O", 0.1649, 0.9221, 0.6824], ["O", 0.1136, 0.8524, 0.5311], ["O", 0.8377, 0.7038, 0.534], ["Al", 0.4375, 0.1685, 0.5293], ["Al", 0.5996, 0.0639, 0.5411], ["N", 0.0843, 0.574, 0.3658], ["Al", 0.1502, 0.1441, 0.561], ["Al", 0.6706, 0.656, 0.7361], ["O", 0.2147, 0.2959, 0.7821], ["O", 0.5431, 0.4249, 0.4044], ["Al", 0.1799, 0.3401, 0.4472], ["O", 0.7128, 0.1211, 0.4878], ["O", 0.9246, 0.1456, 0.3271], ["O", 0.0954, 0.6903, 0.2749], ["O", 0.4957, 0.2361, 0.6461], ["O", 0.1907, 0.5307, 0.7531], ["Al", 0.3374, 0.2388, 0.6314], ["Al", 0.0996, 0.1072, 0.7725], ["N", 0.6672, 0.9782, 0.5763], ["O", 0.9851, 0.5501, 0.8998], ["Al", 0.6477, 0.2975, 0.6144], ["Al", 0.3801, 0.3827, 0.7507], ["Al", 0.852, 0.0498, 0.5727], ["Al", 0.0064, 0.0605, 0.4755], ["Al", 0.9051, 0.5835, 0.7435], ["Al", 0.0168, 0.9127, 0.3342], ["N", 0.2291, 0.3778, 0.3728], ["N", 0.1451, 0.1704, 0.6291], ["O", 0.7555, 0.0739, 0.8452], ["O", 0.4261, 0.059, 0.7308], ["Al", 0.7387, 0.9734, 0.7786], ["Al", 0.2666, 0.1731, 0.2816], ["Al", 0.929, 0.3298, 0.5981], ["O", 0.3395, 0.6322, 0.2997], ["O", 0.9883, 0.3465, 0.8244], ["N", 0.94, 0.4478, 0.5436], ["Al", 0.0291, 0.769, 0.2353], ["O", 0.0739, 0.8084, 0.3626], ["N", 0.6713, 0.0324, 0.3907], ["O", 0.9492, 0.8342, 0.2758], ["O", 0.862, 0.8991, 0.3616], ["Al", 0.1957, 0.6662, 0.7878], ["O", 0.175, 0.234, 0.5019], ["Al", 0.5758, 0.5288, 0.6027], ["Al", 0.7787, 0.0005, 0.3446], ["O", 0.814, 0.9527, 0.4604], ["Al", 0.1282, 0.5199, 0.522], ["O", 0.5663, 0.9179, 0.7865], ["O", 0.4897, 0.335, 0.7779], ["Al", 0.2237, 0.7752, 0.3815], ["O", 0.6369, 0.681, 0.2639], ["O", 0.1993, 0.2232, 0.2347], ["N", 0.7622, 0.2405, 0.6402], ["O", 0.3733, 0.1051, 0.2605], ["Al", 0.85, 0.5472, 0.5511], ["Al", 0.6756, 0.1953, 0.4034], ["O", 0.8668, 0.0805, 0.6412], ["N", 0.2929, 0.1112, 0.573], ["O", 0.6036, 0.2213, 0.5548], ["N", 0.4169, 0.9901, 0.5253], ["Al", 0.781, 0.6774, 0.2765], ["Al", 0.3822, 0.4274, 0.5274], ["O", 0.8374, 0.3348, 0.4298], ["Al", 0.0821, 0.8046, 0.4655], ["N", 0.8036, 0.5992, 0.3342], ["O", 0.2398, 0.4716, 0.5489], ["Al", 0.1084, 0.3664, 0.7796], ["O", 0.7167, 0.4762, 0.4923], ["N", 0.7722, 0.3654, 0.8236], ["O", 0.559, 0.5797, 0.5367], ["Al", 0.2689, 0.9412, 0.566], ["Al", 0.686, 0.0325, 0.641], ["O", 0.2522, 0.8244, 0.6116], ["Al", 0.0919, 0.7492, 0.6525], ["Al", 0.8404, 0.6994, 0.6454], ["O", 0.7236, 0.8233, 0.749], ["Al", 0.8679, 0.2899, 0.4958], ["Al", 0.6723, 0.9718, 0.4533], ["O", 0.0297, 0.0731, 0.7125], ["H", 0.1063, 0.1774, 0.227], ["H", 0.7263, 0.3149, 0.2494], ["H", 0.8174, 0.5459, 0.2106], ["H", 0.4578, 0.3916, 0.2809], ["H", 0.9061, 0.5395, 0.9164], ["H", 0.2036, 0.6543, 0.8776], ["H", 0.9323, 0.0622, 0.8383], ["H", 0.6603, 0.0256, 0.853]]}, "structure_after_r2scan": {"lattice_angstrom": [[11.46, 0.0, 0.0], [-5.73, 9.924, 0.0], [0.0, 0.0, 26.625]], "sites_fractional": [["Mo", 0.166, 0.7791, 0.0583], ["Se", 0.8303, 0.4427, 0.9962], ["Se", 0.8309, 0.4449, 0.1197], ["Mo", 0.3324, 0.1158, 0.0572], ["Se", 0.9998, 0.7782, 0.9949], ["Se", 0.996, 0.7778, 0.1183], ["Mo", 0.1658, 0.2795, 0.0576], ["Se", 0.8323, 0.9469, 0.9949], ["Se", 0.8337, 0.9466, 0.1198], ["Mo", 0.3331, 0.614, 0.0586], ["Se", 0.9997, 0.2809, 0.9952], ["Se", 0.0001, 0.2798, 0.1203], ["Mo", 0.5026, 0.9468, 0.0581], ["Se", 0.1674, 0.6136, 0.9959], ["Se", 0.1657, 0.6131, 0.1212], ["Mo", 0.4991, 0.4467, 0.0576], ["Se", 0.1659, 0.114, 0.9945], ["Se", 0.1646, 0.1123, 0.1197], ["Mo", 0.6661, 0.7794, 0.0575], ["Se", 0.3324, 0.4476, 0.9956], ["Se", 0.3324, 0.4457, 0.1206], ["Mo", 0.8332, 0.1138, 0.0577], ["Se", 0.4991, 0.7793, 0.9954], ["Se", 0.5014, 0.7799, 0.1208], ["Mo", 0.6635, 0.2772, 0.0581], ["Se", 0.3338, 0.9467, 0.9961], ["Se", 0.3371, 0.9517, 0.1188], ["Mo", 0.8304, 0.6114, 0.0571], ["Se", 0.4994, 0.2805, 0.995], ["Se", 0.4982, 0.2805, 0.1205], ["Mo", 0.9997, 0.9466, 0.0568], ["Se", 0.6648, 0.6127, 0.9948], ["Se", 0.6653, 0.6127, 0.12], ["Mo", 0.0002, 0.4469, 0.058], ["Se", 0.6663, 0.1128, 0.9952], ["Se", 0.6674, 0.113, 0.1209], ["Al", 0.6913, 0.5959, 0.4965], ["O", 0.0164, 0.5992, 0.7921], ["O", 0.1601, 0.982, 0.7825], ["Al", 0.3817, 0.6394, 0.4591], ["O", 0.1537, 0.9003, 0.2087], ["Al", 0.4642, 0.9113, 0.7398], ["Al", 0.0864, 0.4619, 0.6955], ["O", 0.9987, 0.6125, 0.4578], ["O", 0.5286, 0.5749, 0.3513], ["N", 0.982, 0.9984, 0.5397], ["Al", 0.6543, 0.3645, 0.7845], ["Al", 0.9448, 0.4635, 0.8397], ["Al", 0.3417, 0.7495, 0.6483], ["Al", 0.4095, 0.3976, 0.3637], ["O", 0.4689, 0.5032, 0.744], ["O", 0.2295, 0.6149, 0.8468], ["O", 0.3941, 0.6272, 0.6441], ["Al", 0.9984, 0.4808, 0.4238], ["O", 0.7085, 0.4643, 0.5982], ["O", 0.4503, 0.2966, 0.5021], ["Al", 0.8384, 0.8166, 0.4208], ["O", 0.9609, 0.6553, 0.6016], ["Al", 0.9883, 0.6236, 0.3318], ["O", 0.7359, 0.5398, 0.7599], ["O", 0.8628, 0.6163, 0.2239], ["O", 0.9213, 0.4381, 0.7121], ["Al", 0.3648, 0.8445, 0.4811], ["O", 0.6574, 0.2851, 0.7261], ["O", 0.3342, 0.228, 0.7032], ["O", 0.5085, 0.8197, 0.4668], ["O", 0.7698, 0.1288, 0.7516], ["O", 0.5933, 0.1445, 0.3342], ["Al", 0.7952, 0.2642, 0.7086], ["Al", 0.2393, 0.9324, 0.7409], ["O", 0.6505, 0.318, 0.2476], ["O", 0.2678, 0.6708, 0.4979], ["Al", 0.9708, 0.8355, 0.5582], ["O", 0.1699, 0.6401, 0.6753], ["Al", 0.3199, 0.9515, 0.217], ["Al", 0.2891, 0.7397, 0.2793], ["O", 0.0176, 0.2787, 0.7225], ["O", 0.5674, 0.1891, 0.4372], ["Al", 0.5774, 0.3339, 0.4574], ["N", 0.3533, 0.856, 0.3324], ["O", 0.08, 0.4053, 0.4652], ["N", 0.3888, 0.3879, 0.602], ["O", 0.3603, 0.8286, 0.2247], ["Al", 0.0309, 0.1896, 0.6689], ["O", 0.2478, 0.8451, 0.4378], ["O", 0.0013, 0.88, 0.4459], ["O", 0.0627, 0.1553, 0.4288], ["Al", 0.568, 0.7392, 0.6731], ["O", 0.3273, 0.6533, 0.4003], ["O", 0.9247, 0.2054, 0.5476], ["N", 0.0929, 0.3754, 0.6369], ["Al", 0.8037, 0.2093, 0.8143], ["Al", 0.2753, 0.4597, 0.6151], ["O", 0.938, 0.6771, 0.6933], ["Al", 0.0844, 0.1832, 0.3604], ["N", 0.5218, 0.8809, 0.6751], ["O", 0.36, 0.4774, 0.4659], ["Al", 0.0657, 0.9826, 0.6614], ["Al", 0.5324, 0.9565, 0.3402], ["Al", 0.6684, 0.5547, 0.3752], ["Al", 0.2389, 0.5281, 0.3547], ["O", 0.7117, 0.6555, 0.4329], ["N", 0.6563, 0.6349, 0.656], ["N", 0.4235, 0.3, 0.3093], ["O", 0.6187, 0.8674, 0.3117], ["Al", 0.4806, 0.2066, 0.7145], ["O", 0.9034, 0.9966, 0.7984], ["O", 0.1412, 0.0698, 0.3312], ["O", 0.9371, 0.8516, 0.6235], ["Al", 0.5306, 0.6844, 0.3011], ["O", 0.2825, 0.8036, 0.7565], ["Al", 0.5289, 0.2168, 0.2912], ["O", 0.1573, 0.8998, 0.6803], ["O", 0.1162, 0.8401, 0.5286], ["O", 0.8385, 0.6893, 0.5311], ["Al", 0.4399, 0.1558, 0.5329], ["Al", 0.6027, 0.0497, 0.5398], ["N", 0.0893, 0.5583, 0.3646], ["Al", 0.155, 0.1348, 0.5608], ["Al", 0.6385, 0.6085, 0.7312], ["O", 0.1934, 0.2543, 0.7846], ["O", 0.541, 0.4034, 0.4042], ["Al", 0.1888, 0.3296, 0.4506], ["O", 0.7199, 0.1071, 0.4874], ["O", 0.9306, 0.1299, 0.3319], ["O", 0.0989, 0.6759, 0.2739], ["O", 0.5005, 0.2307, 0.6467], ["O", 0.1861, 0.509, 0.7539], ["Al", 0.3331, 0.2206, 0.6334], ["Al", 0.0768, 0.0679, 0.7721], ["N", 0.6705, 0.9641, 0.5755], ["O", 0.9925, 0.5424, 0.8974], ["Al", 0.6527, 0.2886, 0.6152], ["Al", 0.3647, 0.3328, 0.7568], ["Al", 0.856, 0.037, 0.5722], ["Al", 0.9876, 0.0216, 0.4723], ["Al", 0.9002, 0.5649, 0.7425], ["Al", 0.0169, 0.8931, 0.3337], ["N", 0.2308, 0.3615, 0.3742], ["N", 0.1402, 0.148, 0.6292], ["O", 0.7516, 0.0566, 0.8471], ["O", 0.4164, 0.0362, 0.7295], ["Al", 0.725, 0.9503, 0.7724], ["Al", 0.2669, 0.1528, 0.2812], ["Al", 0.9374, 0.3193, 0.598], ["O", 0.3424, 0.6158, 0.2977], ["O", 0.9845, 0.327, 0.8244], ["N", 0.9435, 0.4342, 0.5432], ["Al", 0.0321, 0.7562, 0.2355], ["O", 0.0751, 0.7897, 0.3613], ["N", 0.6743, 0.0169, 0.3886], ["O", 0.9465, 0.8132, 0.2763], ["O", 0.8598, 0.8776, 0.3598], ["Al", 0.1936, 0.6472, 0.7877], ["O", 0.2059, 0.2565, 0.5107], ["Al", 0.5707, 0.5109, 0.6027], ["Al", 0.7811, 0.9825, 0.3438], ["O", 0.8079, 0.9272, 0.4567], ["Al", 0.1331, 0.514, 0.5222], ["O", 0.5583, 0.8991, 0.7863], ["O", 0.4792, 0.2852, 0.7803], ["Al", 0.2286, 0.7611, 0.3793], ["O", 0.6385, 0.6607, 0.2622], ["O", 0.1991, 0.2136, 0.2385], ["N", 0.7679, 0.2311, 0.6396], ["O", 0.3778, 0.092, 0.2573], ["Al", 0.8532, 0.5332, 0.5487], ["Al", 0.6847, 0.183, 0.3988], ["O", 0.8673, 0.0696, 0.6402], ["N", 0.2936, 0.0951, 0.5746], ["O", 0.6076, 0.2068, 0.5562], ["N", 0.42, 0.9798, 0.5243], ["Al", 0.7809, 0.6543, 0.2757], ["Al", 0.3755, 0.4072, 0.5281], ["O", 0.846, 0.3186, 0.4279], ["Al", 0.0836, 0.7866, 0.4636], ["N", 0.8048, 0.5783, 0.3341], ["O", 0.2533, 0.4857, 0.5523], ["Al", 0.1033, 0.3435, 0.7794], ["O", 0.7194, 0.4589, 0.4917], ["N", 0.7685, 0.3459, 0.824], ["O", 0.5583, 0.56, 0.5374], ["Al", 0.2698, 0.9262, 0.565], ["Al", 0.6889, 0.0311, 0.6386], ["O", 0.2546, 0.8087, 0.6101], ["Al", 0.0924, 0.7294, 0.6506], ["Al", 0.8364, 0.6761, 0.6428], ["O", 0.676, 0.7863, 0.7331], ["Al", 0.8743, 0.2768, 0.4955], ["Al", 0.6725, 0.9585, 0.4516], ["O", 0.016, 0.0461, 0.7114], ["H", 0.1057, 0.1656, 0.2295], ["H", 0.7386, 0.3322, 0.2544], ["H", 0.8228, 0.5399, 0.2023], ["H", 0.4544, 0.3705, 0.281], ["H", 0.9289, 0.5631, 0.9124], ["H", 0.1982, 0.6376, 0.8767], ["H", 0.8929, 0.0064, 0.834], ["H", 0.6577, 0.0064, 0.8562]]}, "definitions": "The barrier for holes is the channel's valence edge less the insulator's, and that for electrons is the insulator's conduction edge less the channel's. By our own rule, the glass's valence edge passes over one filled level for every 20 anions, which in oxides usually puts it 0.2 to 0.7 eV under the highest, and with nitrogen can put it further. Its conduction edge passes over up to as many empty levels that are spread over fewer than ten atoms.", "run_times": ["r²SCAN and HSE06 on the channel in our DFT code, 2 runs (3 to 12 atoms): 10 to 58 s each on 16 vCPUs (AMD EPYC).", "melt, quench and vibrations of the glass with PET-MAD, 6 runs (130 atoms): 1,934 to 3,005 s each on 4 vCPUs (AMD EPYC).", "r²SCAN relaxation of the glass in our DFT code, 6 runs (130 atoms): 76 to 394 s each on 16 vCPUs (AMD EPYC, Intel Xeon).", "levels of the glass in our DFT code, once with HSE06 and twice with dielectric-dependent PBE0, 6 runs (130 atoms): 138 to 437 s each on 16 vCPUs (AMD EPYC, Intel Xeon).", "melt and quench of the film with PET-MAD, 16 runs (163 atoms): 1,079 to 4,240 s each on 4 vCPUs (AMD EPYC, Intel Xeon).", "relaxation of the sheet on the film with PET-MAD and D3, 16 runs (199 atoms): 405 to 854 s each on 4 vCPUs (AMD EPYC, Intel Xeon).", "r²SCAN+rVV10 relaxation of the stack in our DFT code, 16 runs (199 atoms): 70 to 123 s each on 16 vCPUs (AMD EPYC)."]}